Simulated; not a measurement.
{"title": "A matched pair for the selective deposition of Mo: MoCl₅, with EtI as the inhibitor, on TiN(100) and on Al₂O₃", "precursor": "MoCl₅ [molybdenum pentachloride]", "inhibitor": "EtI [iodoethane]", "co-reactant": "H₂ [hydrogen]", "series": ["Selective deposition: MoCl₅ [molybdenum pentachloride], after each inhibitor, on two surfaces. The first is bare TiN(100), and the second is amorphous Al₂O₃ with 7.2 OH per nm²"], "method": "Plane-wave PAW DFT, on periodic slabs. Learned potentials quenched any glass and proposed the poses and paths, and r²SCAN+rVV10 refined the lowest, so it gives the structures, bond lengths and charges. The other functionals' energies are single points on those structures, with hybrids only where the slab has a gap. A lower pose or path may exist, and only a few sorts of first reaction were searched. On a layer those were up to three sorts at what is left of the surface, and one attack on the inhibitor.", "known_errors": "Such calculations failed our test of whether they predict a measured selectivity. A kinetic rule, which we fixed beforehand, turned their energies into a call of growth on one surface, on the other, or with no selectivity. It was right for 22 of 50 published cases (44%), where always saying “no selectivity” is right for 25. Of the 25 selective cases it got 6 and had 3 backwards, and it called 9 of the other 25 selective. Where all the functionals agreed it was right for 19 of 38. On 24 further cases it got 11, as does that same guess. This tests the slabs, the energies and that rule together, and says nothing of any one energy's accuracy. The simpler comparisons of rates that are given here weren't tested themselves, and neither they nor the methods' agreement should be read as a forecast of whether or where a film grows. Each surface is one small, ideal patch, which is taken to stay as it is. A rate is that of the most reactive site that was found, however scarce, so a face with few such sites can seem as reactive as one with many. Steps, grain boundaries, dirt, later reactions, the precursor's decomposition in the gas and the growth of nuclei are left out, so a ratio of first steps' rates isn't a film's selectivity. This method's transition states missed our check against measurements: r²SCAN+rVV10 put 18 of 19, mostly of small molecules on silicon and metals, lower against the gas than experiments do, and was off by 0.38 eV on average (76% of their mean size, or 3.7 decades in a rate at 250 °C), and rev-vdW-DF2 by 0.30 eV (59%). A second check judged r²SCAN+rVV10's mean errors by pass marks that we fixed beforehand. Its measurements are mostly of small molecules, and its desorptions mostly of weakly bound ones, near 200 K. The 55 free-energy barriers to desorption from metals were 22% off, mostly too high, which passes, but is no better than guessing one value for all (rev-vdW-DF2 was 30% off, mostly too low, and misses). Without Au and Ag r²SCAN+rVV10's error is 32%, which would miss. The 31 on bare oxides and graphite were 18% off, which passes (rev-vdW-DF2 was 29% off, and misses). The 20 prefactors of desorption were 1.5 decades off, mostly too high, which only just passes, but is no better than guessing one value for all. The 16 free-energy barriers to a first reaction on metals were 26% off, mostly too low, which misses (rev-vdW-DF2 was 26% off, mostly too low, and misses). The 14 free-energy barriers to a layer's decomposition on metals were 51% off, mostly too high, which misses, and is no better than guessing one value for all (rev-vdW-DF2 was 50% off, and misses). The worst was four times too high, in a perfect layer that left its fragments no free site, and 3 more layers gave no value. The 10 chances that a precursor reacts at a collision were 4.2 decades off, too high in 8, which misses, and is no better than guessing one value for all (rev-vdW-DF2 was 4.0 decades off, too high in 8, and misses). About half of those references are our estimates from the dose that saturates a face, whereas the calculation is for its best site. The 12 chances that H₂ or CH₄ reacts at a collision with a metal were 1.6 decades off, too high in 12, which passes (rev-vdW-DF2 was 1.0 decades off, too high in 10, and passes). The 43 full layers' densities were 27% off, which misses. On metals the outcome was right for 42 of 43 molecules that react on heating, and 18 of 27 that leave whole, which misses. Another 5 of its slowest cases hadn't ended. No rate was checked for a precursor of Mo, Ru or Hf, on a native oxide, or for any precursor on a layer. The Al₂O₃ slab isn't in its lowest form. The values here count from the slab as it was prepared, unless they say otherwise.", "definitions": "Energies are electronic ones, in eV, with no zero-point term. A binding energy, a top and a reaction energy count from the surface and the molecule apart, and are negative where they lie lower. A reaction's top is its highest saddle, or what stands in for one, and its products may lie higher still. Its barrier is that top above the whole molecule's bound state, as it's given. No barrier was searched between that state and the gas or a path's start, so the desorption barrier is taken as the binding's size. A reaction's values are those of the site where its path was followed, and its product may lie lower at another. A table of the fastest reaction's rates takes each method's own fastest at each temperature. But on a layer each reaction's way in from the gas was followed too, and gives the top where it's the harder step. A layer's loss counts from the intact layer, with any co-reactant apart. It's that of one of the better-held molecules, so a weaker one may go sooner, and the last ones later. A method that has no value for it is given r²SCAN+rVV10's in the fates. Those and the uptakes are a freshly dosed layer's, before any co-reactant. A star marks what is bound to the surface, and ·H a molecule or ligand that has taken up a hydrogen.", "rates": {"about": "Rates are by transition-state theory, from each named method's energies on r²SCAN+rVV10's structures, with a value for each temperature. The spread is the range of the methods' logarithms. rev-vdW-DF2 and optB88-vdW are close kin, so their agreement shows little. Gases are ideal, with their translation, rigid rotation, symmetry number and spin. Calculated vibrations are r²SCAN+rVV10's harmonic ones, of the whole molecule and of the surface's light atoms that it engages. A small imaginary one counts as real, and any under 50 cm⁻¹ is raised to that. Vibrations from the clean face are r²SCAN+rVV10's harmonic ones for the same sort of state without the inhibitor, so they leave out any entropy that crowding takes. Estimated vibrations come from a rule of ours, which turns a gas's rigid motions into soft vibrations and is fitted to calculated ones, so their prefactors are only typical ones. On 919 calculated states, most of them outside that fit, it misses the free energy's thermal part by 12% on average (about 13-fold in a rate at 280 °C), and by far more with bulky ligands, so it's shifted to match a like calculated state where there is one. Every site is taken to cover 0.2 nm², to match the calculated one, to ignore its neighbours and to trap each molecule that strikes it while it's empty. Desorption follows from that by detailed balance. “At once” marks a constant over kT/h, about 10¹³ s⁻¹, where this theory fails and no spread is given. A reaction's rate is how fast an unreacted site is converted for good, if that were its only reaction. A product can fall back until its by-product leaves, or until a further step uses it up, which is assumed to take a second. Only the time that a site spends unreacted is counted, so a rate can exceed that step's. A reaction with no barrier, whose product lies below the bound molecule, is taken straight from the gas, with no wait as that molecule, so its rate is an upper limit. A layer's group that leaves as a molecule counts as lost only once it's in the gas. The rate includes the wait for a molecule, so it can't exceed the collisions, and methods that all reach that limit may still differ on the barrier. Tunnelling, other conformers and a weakly bound molecule's free gliding are left out, so the spread isn't the whole error. These are single steps on an ideal face, and not rates of growth.", "celsius": [250, 400, 550], "pressures_Pa": {"precursor": 10, "inhibitor": 100, "co-reactant": 100}}, "surfaces": {"TiN(100)": {"is": "bare TiN(100)", "work_function_eV": {"r²SCAN+rVV10": 2.79}}, "Al₂O₃": {"is": "amorphous Al₂O₃ with 7.2 OH per nm²", "note": "This is one patch of 1.1 nm² of one glass, whose sites differ from each other and from other patches'.", "its_form_here": "These are the values of another form of the surface, 0.15 eV below the prepared one in r²SCAN+rVV10, to which it relaxed once a molecule was taken off.", "slab's_band_edges_from_the_vacuum_eV": {"r²SCAN+rVV10": {"highest_filled": -6.02, "lowest_empty": -1.62}, "HSE06-D3(BJ)": {"highest_filled": -6.81, "lowest_empty": -1.44}}}}, "precursor_on_the_clean_surfaces": {"TiN(100)": {"cell": "1.16 nm², 104 atoms before the gas, 3×3 k-points and 510 eV", "whole_molecule": {"held_by": "4 bonds between its Cl and the face's Ti and 1 bond between its Mo and the face's N", "shortest_distances_Å": {"its Cl to the face's Ti": 2.42, "its Mo to the face's N": 2.23}, "its_most_stretched_bond": "Mo–Cl, by 10%", "bader_charge_of_the_bound_molecule_e": -1.43, "binding_energy_eV": {"r²SCAN+rVV10": -6.57, "rev-vdW-DF2": -5.69, "optB88-vdW": -5.89, "spread": "0.88 eV (13%)"}, "vibrations": "calculated", "desorption": {"log10_prefactor_per_second_at_400_C": 18.9, "log10_rate_constant_per_second": {"r²SCAN+rVV10": [-43.1, -29.3, -20.5], "rev-vdW-DF2": [-34.6, -22.7, -15.1], "optB88-vdW": [-36.6, -24.2, -16.4], "spread": [8.5, 6.6, 5.4]}}}, "fastest_reaction_by_r²SCAN+rVV10_at_400_C": {"equation": "MoCl₅ → MoCl₄* + Cl*", "doubts": ["Some of these results are doubtful; see the notes after them."], "sort": "scission of its Mo–Cl bond", "lengths_at_its_top_Å": {"Mo–Cl, parting": 3.46}, "bader_charge_of_the_gas's_atoms_at_its_end_e": -1.78, "reaction_energy_eV": {"r²SCAN+rVV10": -6.79, "rev-vdW-DF2": -5.97, "optB88-vdW": -6.19, "spread": "0.82 eV (12%)"}, "vibrations": "calculated", "log10_prefactor_per_second_at_400_C": 12.8, "notes_on_the_results": {"doubts": ["By r²SCAN+rVV10 at 400 °C its product mostly falls back, so its rate rests on the assumed further step, and would be higher if that is quicker."]}}}}, "inhibitor_on_the_clean_surfaces": {"TiN(100)": {"cell": "1.16 nm², 104 atoms before the gas, 3×3 k-points and 510 eV", "whole_molecule": {"held_by": "1 bond between its I and the face's Ti", "shortest_distances_Å": {"its I to the face's Ti": 3.06}, "bader_charge_of_the_bound_molecule_e": -0.04, "binding_energy_eV": {"r²SCAN+rVV10": -0.71, "rev-vdW-DF2": -0.6, "optB88-vdW": -0.7, "spread": "0.11 eV (15%)"}, "vibrations": "calculated", "desorption": {"log10_prefactor_per_second_at_400_C": 15.9, "log10_rate_constant_per_second": {"r²SCAN+rVV10": [10.3, 11.6, 12.3], "rev-vdW-DF2": [11.3, 12.4, 13.0], "optB88-vdW": [10.3, 11.6, 12.3], "spread": [1.0, 0.8, 0.7]}}}, "fastest_reaction_by_r²SCAN+rVV10_at_400_C": {"equation": "EtI → I* + C₂H₅*", "doubts": ["Some of these results are doubtful; see the notes after them."], "sort": "scission of its C–I bond", "bader_charge_of_the_gas's_atoms_at_its_end_e": -1.14, "reaction_energy_eV": {"r²SCAN+rVV10": -2.24, "rev-vdW-DF2": -1.73, "optB88-vdW": -1.95, "spread": "0.51 eV (23%)"}, "vibrations": "calculated", "notes_on_the_results": {"doubts": ["No barrier was found on the path to its product, so its rate is an upper limit."]}}, "other_reactions": [{"equation": "EtI → C₂H₄I* + H*, by C–H scission, with the H going to the face's N", "doubts": ["Some of these results are doubtful; see the notes after them."], "r²SCAN+rVV10": {"reaction_energy_eV": 0.12}, "notes_on_the_results": {"doubts": ["At 400 °C its product mostly falls back.", "Another proposed path, which might be lower, came to nothing in DFT."]}}]}, "Al₂O₃": {"cell": "1.11 nm², 111 atoms before the gas, 1×1 k-points and 540 eV", "whole_molecule": {"held_by": "1 bond between its I and the face's Al", "shortest_distances_Å": {"its I to the face's Al": 3.13}, "bader_charge_of_the_bound_molecule_e": 0.04, "binding_energy_eV": {"r²SCAN+rVV10": -0.66, "rev-vdW-DF2": -0.6, "optB88-vdW": -0.76, "HSE06-D3(BJ)": -0.77, "ωB97M-V": -0.71, "spread": "0.17 eV (26%)"}, "vibrations": "calculated", "desorption": {"log10_prefactor_per_second_at_400_C": 16.2, "log10_rate_constant_per_second": {"r²SCAN+rVV10": [11.2, 12.3, 13.0], "rev-vdW-DF2": [11.8, 12.8, "at once"], "optB88-vdW": [10.2, 11.6, 12.4], "HSE06-D3(BJ)": [10.1, 11.5, 12.3], "ωB97M-V": [10.7, 11.9, 12.7], "spread": [1.7, 1.3, null]}}}, "fastest_reaction_by_r²SCAN+rVV10_at_400_C": {"equation": "O–H* + EtI → O–C₂H₅* + HI", "sort": "exchange of its I with the face's O–H", "lengths_at_its_top_Å": {"O–H, parting": 1.48, "C–I, parting": 3.82, "H–I, forming": 1.75, "C–O, forming": 1.41}, "desorption_barrier_of_the_by_product_eV": {"r²SCAN+rVV10": 0.21, "rev-vdW-DF2": 0.17, "optB88-vdW": 0.25, "HSE06-D3(BJ)": 0.31, "ωB97M-V": 0.18, "spread": "0.14 eV (67%)"}, "vibrations": "calculated", "log10_prefactor_per_second_at_400_C": 12.0}, "other_reactions": [{"equation": "EtI → I* + C₂H₅*", "doubts": ["Some of these results are doubtful; see the notes after them."], "r²SCAN+rVV10": {"reaction_energy_eV": -0.35}, "notes_on_the_results": {"doubts": ["At 400 °C its product mostly falls back.", "Its reaction energy is that of a lower form of the product, to which no way was calculated."]}}]}}, "inhibitor_layers": {"TiN(100)": {"form": "a layer of C₂H₅ and I from EtI, held by C–Ti bonds (EtI → C₂H₅* + I*)", "doubts": ["Some of these results are doubtful; see the notes after them."], "molecules_in_the_cell": 3, "molecules_per_nm2": 1.7, "height_Å": 3.8, "bonds_to_the_face_of_its_largest_fragment": {"C–Ti": {"for_each_molecule": 1.0, "mean_Å": 2.13}}, "share_of_the_face_hidden_from_above": 0.53, "widest_opening_from_above_Å": 5.0, "widest_opening_with_one_missing_Å": 8.2, "energy_of_adding_the_first_eV": {"r²SCAN+rVV10": -2.29, "rev-vdW-DF2": -1.78, "optB88-vdW": -1.99, "spread": "0.51 eV (22%)"}, "loss_by_heat": {"equation": "C₂H₅* → C₂H₄ + H*", "doubts": ["Some of these results are doubtful; see the notes after them."], "reaction_energy_with_the_by_product_in_the_gas_eV": {"r²SCAN+rVV10": 1.78, "rev-vdW-DF2": 1.58, "optB88-vdW": 1.63, "spread": "0.20 eV (11%)"}, "vibrations": "calculated", "log10_rate_per_molecule_per_second": {"r²SCAN+rVV10": [1.0, 3.8, 5.6], "rev-vdW-DF2": [2.5, 4.9, 6.5], "optB88-vdW": [2.3, 4.9, 6.5], "spread": [1.5, 1.1, 0.9]}, "notes_on_the_results": {"doubts": ["The layer is crowded, in that its weakest molecule gains 0.3 eV less than a lone one in r²SCAN+rVV10. Any one molecule's loss can relieve that, so a fast loss may only thin the layer."]}}, "loss_by_H₂": {"equation": "C₂H₅* + H₂ → C₂H₆ + H*", "doubts": ["Some of these results are doubtful; see the notes after them."], "reaction_energy_with_the_by_product_in_the_gas_eV": {"r²SCAN+rVV10": -0.04, "rev-vdW-DF2": -0.06, "optB88-vdW": 0.03, "spread": "0.09 eV"}, "vibrations": "calculated", "log10_rate_per_molecule_per_second": {"r²SCAN+rVV10": [-1.2, -0.2, 0.4], "rev-vdW-DF2": [-1.4, -0.4, 0.3], "optB88-vdW": [-2.0, -0.9, -0.1], "spread": [0.8, 0.7, 0.5]}, "notes_on_the_results": {"doubts": ["The layer is crowded, in that its weakest molecule gains 0.3 eV less than a lone one in r²SCAN+rVV10. Any one molecule's loss can relieve that, so a fast loss may only thin the layer."]}}, "notes_on_the_results": {"doubts": ["The program warned of the cell with 1 molecule (density in vacuum).", "The program warned of the cell with 2 molecules (density in vacuum).", "The program warned of the cell with 3 molecules (density in vacuum).", "The program warned of the cell with 4 molecules (density in vacuum)."]}}}, "precursor_on_a_full_layer": {"TiN(100)": {"note": "These take the layer as given, though r²SCAN+rVV10 doesn't show it to stay at 250 or 400 or 550 °C.", "cell": "1.78 nm², with 184 atoms in the slab and its layer, 2×2 k-points and a cutoff of 510 eV", "doubts": ["Some of these results are doubtful; see the notes after them."], "not_searched": ["No further reaction was searched, since in the learned potential the precursor reacts freely with the face itself."], "whole_molecule": {"held_by": "bonding of its Cl to the face's Ti and bonding of its Mo to the face's N", "shortest_distances_Å": {"its Cl to the face's Ti": 2.39}, "height_of_its_Mo_above_the_undisturbed_layer's_highest_heavy_atom_Å": -0.5, "bader_charge_of_the_bound_molecule_e": -1.32, "binding_energy_eV": {"r²SCAN+rVV10": -5.46, "rev-vdW-DF2": -4.77, "optB88-vdW": -4.98, "spread": "0.69 eV (13%)"}, "vibrations": "estimated", "desorption": {"log10_prefactor_per_second_at_400_C": 19.3, "log10_rate_constant_per_second": {"r²SCAN+rVV10": [-32.5, -21.0, -13.6], "rev-vdW-DF2": [-25.9, -15.8, -9.4], "optB88-vdW": [-27.9, -17.3, -10.7], "spread": [6.6, 5.2, 4.2]}}}, "fastest_reaction_by_r²SCAN+rVV10_at_400_C": {"equation": "MoCl₅ → MoCl₄* + Cl*", "doubts": ["Some of these results are doubtful; see the notes after them."], "sort": "scission of its Mo–Cl bond", "lengths_at_its_top_Å": {"Mo–Cl, parting": 3.38}, "reaction_energy_eV": {"r²SCAN+rVV10": -5.31, "rev-vdW-DF2": -4.62, "optB88-vdW": -4.81, "spread": "0.69 eV (13%)"}, "vibrations": "from the clean face and estimated", "log10_prefactor_per_second_at_400_C": 13.2, "notes_on_the_results": {"doubts": ["By r²SCAN+rVV10 at 400 °C its product mostly falls back, so its rate rests on the assumed further step, and would be higher if that is quicker.", "The search moved inhibitors by up to 1.9 Å across the face, and the energies include that. No barrier to those moves was calculated, so the layer may block more than this shows."]}}, "notes_on_the_results": {"doubts": ["The search moved inhibitors by up to 3.0 Å across the face, and the energies include that. No barrier to those moves was calculated, so the layer may block more than this shows."]}}, "Al₂O₃": {"note": "These take the layer as given, though r²SCAN+rVV10 doesn't show it to stay at 550 °C.", "cell": "1.11 nm², with 141 atoms in the slab and its layer, 1×1 k-points and a cutoff of 540 eV", "doubts": ["Some of these results are doubtful; see the notes after them."], "not_searched": ["The products of scission of its Mo–Cl bond didn't keep their bonds as DFT relaxed them."], "whole_molecule": {"held_by": "bonding of its Mo to the face's O and hydrogen bonding of its Cl to the face's H", "shortest_distances_Å": {"its Cl to the face's H": 1.94, "its Mo to the face's O": 2.04}, "height_of_its_Mo_above_the_undisturbed_layer's_highest_heavy_atom_Å": -0.8, "bader_charge_of_the_bound_molecule_e": -0.33, "binding_energy_eV": {"r²SCAN+rVV10": -1.3, "rev-vdW-DF2": -1.1, "optB88-vdW": -1.42, "HSE06-D3(BJ)": -1.29, "spread": "0.32 eV (25%)"}, "vibrations": "estimated", "desorption": {"log10_prefactor_per_second_at_400_C": 17.7, "log10_rate_constant_per_second": {"r²SCAN+rVV10": [5.7, 8.4, 10.1], "rev-vdW-DF2": [7.6, 9.9, 11.3], "optB88-vdW": [4.5, 7.5, 9.3], "HSE06-D3(BJ)": [5.7, 8.4, 10.1], "spread": [3.1, 2.4, 2.0]}}}, "notes_on_the_results": {"doubts": ["D3's coefficients for Mo switch near these structures, by a step of about 0.12 eV for each such atom, so HSE06-D3(BJ)'s values are less sure."]}}}, "precursor_on_a_layer_with_one_molecule_missing": {"TiN(100)": {"note": "These take the layer as given, though r²SCAN+rVV10 doesn't show it to stay at 250 or 400 or 550 °C.", "cell": "1.78 nm², with 176 atoms in the slab and its layer, 2×2 k-points and a cutoff of 510 eV", "doubts": ["Some of these results are doubtful; see the notes after them."], "not_searched": ["No further reaction was searched, since in the learned potential the precursor reacts freely with the face itself."], "whole_molecule": {"held_by": "bonding of its Cl to the face's Ti and bonding of its Mo to the face's N", "shortest_distances_Å": {"its Cl to the face's Ti": 2.4}, "height_of_its_Mo_above_the_undisturbed_layer's_highest_heavy_atom_Å": -0.5, "bader_charge_of_the_bound_molecule_e": -1.37, "binding_energy_eV": {"r²SCAN+rVV10": -6.21, "rev-vdW-DF2": -5.44, "optB88-vdW": -5.67, "spread": "0.77 eV (12%)"}, "vibrations": "estimated", "desorption": {"log10_prefactor_per_second_at_400_C": 19.3, "log10_rate_constant_per_second": {"r²SCAN+rVV10": [-39.7, -26.5, -18.2], "rev-vdW-DF2": [-32.3, -20.8, -13.5], "optB88-vdW": [-34.5, -22.5, -14.9], "spread": [7.4, 5.7, 4.7]}}}, "fastest_reaction_by_r²SCAN+rVV10_at_400_C": {"equation": "MoCl₅ → MoCl₄* + Cl*", "doubts": ["Some of these results are doubtful; see the notes after them."], "sort": "scission of its Mo–Cl bond", "lengths_at_its_top_Å": {"Mo–Cl, parting": 3.35}, "reaction_energy_eV": {"r²SCAN+rVV10": -6.37, "rev-vdW-DF2": -5.63, "optB88-vdW": -5.89, "spread": "0.74 eV (12%)"}, "vibrations": "from the clean face and estimated", "log10_prefactor_per_second_at_400_C": 13.2, "notes_on_the_results": {"doubts": ["By r²SCAN+rVV10 at 400 °C its product mostly falls back, so its rate rests on the assumed further step, and would be higher if that is quicker.", "Its saddle wasn't followed down to the reactants and the products.", "The search moved inhibitors by up to 3.0 Å across the face, and the energies include that. No barrier to those moves was calculated, so the layer may block more than this shows."]}}, "notes_on_the_results": {"doubts": ["The search moved inhibitors by up to 3.0 Å across the face, and the energies include that. No barrier to those moves was calculated, so the layer may block more than this shows."]}}}, "run_times": {"about": "Measured hours of all the calculations that this pair draws on, most of which other records share. A card is a GPU.", "programs": ["dft", "dft", "PET-MAD-S 1.6.0", "simple-dftd3 1.7"], "r²SCAN+rVV10": {"core_hours": 2003.72, "card_hours": 0.23}, "rev-vdW-DF2": {"core_hours": 126.58}, "optB88-vdW": {"core_hours": 126.13}, "HSE06-D3(BJ)": {"core_hours": 89.56, "card_hours": 0.08}, "ωB97M-V": {"core_hours": 101.34, "card_hours": 0.03}, "searches, and other runs": {"core_hours": 776.62, "card_hours": 0.33}}}